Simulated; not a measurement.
{"formula": "CaSc2Ag3", "space_group": "P4/mmm", "property": "optical response and colour of a metal", "method": {"name": "r²SCAN", "program": "dft", "known_error": "In our tests on 21 metals, its reflectance near 633 nm missed the measured one by 4 percentage points in the median, but by 19 to 28 in copper, TiN and AuAl₂, and in an earlier test by 38 in VN."}, "notes": ["The spectrum is that of independent particles, without local fields or spin–orbit coupling. The free electrons' damping isn't calculated, but taken as 0.1 eV. The transitions between bands are smeared by 0.1 eV, and their lifetimes, which would smooth peaks and dips, are left out.", "A reflectance is a flat surface's at normal incidence, and the colour is that of its mirror reflection in daylight. They and ε are means over polarisations. The film is free-standing and has that mean ε, and the sunlight is AM1.5G. The sphere is far smaller than the wavelength, and a value for a range is a mean over photon energy.", "r²SCAN puts the filled d bands of Ag too high, so any transitions from them begin too low, in a true metal by some tenths of an eV.", "The lowest plasmon is taken as the first energy at which ε₁ rises through zero with an ε₂ under 2, or under 5 if that zero is sharp. The strongest peak of energy loss can lie far higher. Over 8 eV ε₁ often grazes zero, so the plasmon can be many eV wide, and another zero could have counted. Its energy hasn't been tested against measurement."], "values": {"unscreened_plasma_energy_of_free_electrons_eV": 4.65, "least_unscreened_plasma_energy_over_polarisations_eV": 3.62, "polarisation_of_plasmon_and_onset": "across c", "lowest_plasmon_eV": 10.89, "interband_onset_eV": null, "reflectance_percent": {"450 nm": 42, "550 nm": 41, "633 nm": 49, "650 nm": 53}, "permittivity_at_633_nm": {"ε1": -3.2, "ε2": 6.9}, "interband_ε2": {"0.5 eV": 68, "0.75 eV": 27, "1 eV": 12, "1.25 eV": 9.8, "1.5 eV": 8.1, "2 eV": 6.7, "3 eV": 6.4, "5 eV": 4.8}, "plasmonic_quality_−ε1/ε2_at_633_nm": 0.47, "colour_CIELAB": {"L*": 71, "a*": 4, "b*": 1, "C*": 4}, "sunlight_absorbed_by_an_opaque_piece_percent": 38, "daylight_through_a_10_nm_film_percent": 48, "width_of_hyperbolic_range_eV": 0.0, "absorption_of_a_small_sphere_in_water_um2_per_um3": {"400 to 700 nm": 33, "700 to 1350 nm": 8.6}, "mean_interband_ε2_from_800_to_2500_nm": 21}, "structure": {"cell": {"a": 3.492, "c": 10.552}, "sites": [["Ca", "1a", 0, 0, 0], ["Sc", "2g", 0, 0, 0.3409], ["Ag", "1d", 0.5, 0.5, 0.5], ["Ag", "2h", 0.5, 0.5, 0.1973]], "relaxed_in": "r²SCAN", "starting_structure": "a calculated one from the Alexandria database"}, "ground_state": {"method": "r²SCAN", "program": "dft", "energy_above_hull_meV_per_atom": 16, "magnetic_order": "none"}, "notes_on_the_results": {"notes": ["The free electrons' plasma energy is 4.65 eV (5.1 across c and 3.6 along c). The plasmon is given for light polarised across c, where the crystal conducts best. That polarisation's ε₁ first rises through zero at 3.65 eV, but with an ε₂ of 3.9 that is too damped to count as a plasmon. With such a loss a zero counts only if its width is under a fifth of its energy, and this one's width is 1.83 eV. The lowest zero that is sharp, or has little loss, is the plasmon at 10.89 eV.", "Up to 8 eV, the mean ε₂ of the transitions between bands has a local peak of 8.0 at 6.3 eV. For light polarised across c, the ε₂ of the transitions between bands is already over 1 at 0.3 eV, the lowest energy that is looked at, so no onset is given. A clear window, in which it stays under 1 just above the plasmon, is looked for only where the plasmon lies under 5 eV.", "Between 0.5 and 5 eV, a small sphere of it in water absorbs with its most prominent peak at 3.44 eV, where its cross-section for each volume is 56 μm² per μm³ and ε is −0.96 + 4.5i for the polarisation that absorbs most. The sphere's plasmon needs ε₁ near −3.5 and a small ε₂.", "From 3.65 eV to 4.15 eV, ε₁ is negative for one polarisation and positive for another, and that is the widest of several such stretches. But to count as hyperbolic it has to be larger in size than ε₂ in both, and no such range is 0.05 eV wide. Within that stretch it comes nearest at 3.92 eV, where ε is 1.6 + 3.6i across c and −1.1 + 5.0i along c."]}, "run_times": {"this_property": ["r²SCAN single point with independent-particle optics (6 atoms, 486 k-points, 101 bands, k·p interpolation between the k-points): 56 s on 4 vCPUs (AMD EPYC)."]}}